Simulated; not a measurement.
{"formula": "AgCuAl2O4", "space_group": "P-6m2", "property": "second-order optical susceptibility", "method": {"name": "r²SCAN perturbation theory to third order, for the electrons at low frequency with the ions held", "program": "The DFT code, with our own scripts for the figures over directions", "known_error": "In our tests on CdTe, ZnGeP₂, GaAs and ZnO, whose gaps in r²SCAN are under 1.5 eV, the largest entries were 1.2, 1.2, 1.35 and 3.2 times those measured with infrared light (ZnO's by Zu et al., arXiv:2304.14532), and a smaller entry was far rougher."}, "notes": ["The response has local fields but no excitons, and keeps r²SCAN's own gap, which is about 1.3 eV on its k-mesh, though a mesh can miss the band edges.", "d is half of χ⁽²⁾, in Voigt's notation with x along a and z along c. Symmetry, and Kleinman's at low frequency, gives the entries that aren't listed, and all change sign in the inverted crystal.", "A powder's d is Kurtz and Perry's root mean square over orientations, which ignores phase matching. The largest d is a size, without its sign.", "Where copper's 3d shell is filled, it lies too high in r²SCAN, which tends to make the gap far too narrow, so the electrons' response may be several times too large.", "A direction in square brackets is a lattice vector's.", "The remaining notes are on the crystal's structure and ground state.", "r²SCAN binds monovalent Cu in oxides too weakly against divalent Cu and the metal, by about 0.1 eV for each Cu atom in our test against measurement. So it makes Cu₂O unstable against CuO and Cu, though the real one is stable.", "r²SCAN puts Cu's and Ag's filled d levels too high, so such a compound's gap is typically 0.8 to 1.5 eV too narrow, and can close."], "structure": {"cell": {"a": 2.864, "c": 11.775}, "sites": [["Ag", "1a", 0, 0, 0], ["Cu", "1d", "1/3", "2/3", 0.5], ["Al", "2i", "2/3", "1/3", 0.2606], ["O", "2g", 0, 0, 0.1794], ["O", "2h", "1/3", "2/3", 0.3421]], "relaxed_in": "r²SCAN", "starting_structure": "a calculated one from the Open Quantum Materials Database"}, "values": {"powder_d_pm_per_V": 1.4, "largest_d_with_pump_and_harmonic_polarised_alike_pm_per_V": 2.02, "light_polarised_for_that_d": "along [1 −1 0]", "d_pm_per_V": {"d22": 2.02}, "refractive_indices_for_light_polarised": {"across c": 2.372, "along c": 2.156}, "miller_ratio_pm_per_V": 0.018}, "ground_state": {"method": "r²SCAN", "program": "dft", "energy_above_hull_meV_per_atom": 26, "magnetic_order": "none"}, "notes_on_the_results": {"notes": ["Miller's ratio is the powder's d over the cube of the mean linear susceptibility. The run bounds its own numerical error at 0.01 pm/V in an entry of d."]}, "run_times": {"this_property": ["r²SCAN DFPT Raman tensors and χ⁽²⁾ with their ground state (8 atoms, 128 k-points, 784-point k-mesh for the field's response in a reduced basis): 7.3 min on 16 vCPUs (Intel Xeon)."]}}